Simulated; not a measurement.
{"formula": "Rb2Te5", "space_group": "C2/m", "property": "Bader charges", "method": {"name": "r²SCAN+rVV10, with Bader's analysis of the density", "program": "our DFT code", "known_error": "In our tests on over 100 crystals, our DFT code's and VASP's mean charges of an element differed by 0.01 e in the median, and by about 0.3 e at most, in perchlorates, where our DFT code's match a calculation with all the electrons."}, "notes": ["Sites are numbered by element in the order of the structure's list, and are given only where an element's atoms differ by 0.05 e or more.", "A Bader charge is not an oxidation state: in a salt it's usually smaller, and in an alloy it also counts how the atoms share the space.", "Our own script averages the atoms' charges, and gives any maximum of the density on a bond between two like atoms of a non-metal or metalloid to those atoms.", "The values leave out spin–orbit coupling."], "caution": "The crystal's structure or ground state is in some doubt; see the notes after the results.", "structure": {"cell": {"a": 11.613, "b": 9.101, "c": 5.776, "beta": 116.96}, "sites": [["Rb", "4i", 0.3169, 0, 0.6438], ["Te", "2a", 0, 0, 0], ["Te", "8j", 0.093, 0.2415, 0.7596]], "relaxed_in": "r²SCAN+rVV10", "starting_structure": "a calculated one from the Materials Project"}, "values": {"mean_charges_e": {"Rb": 0.79, "Te": -0.32}, "charges_of_unlike_sites_e": {"Te1": 0.05, "Te2": -0.41}, "mean_basin_volumes_Å3": {"Rb": 29.2, "Te": 42.7}}, "ground_state": {"method": "r²SCAN+rVV10", "program": "our DFT code", "energy_above_hull_meV_per_atom": 0, "magnetic_order": "none"}, "notes_on_the_results": {"notes": ["The remaining notes are on the crystal's structure and ground state.", "In r²SCAN+rVV10, a gap as narrow as this crystal's is often half the real one, or less."]}, "run_times": {"this_property": ["Our DFT code, r²SCAN+rVV10 single point with Bader charges (7 atoms, 147 k-points): 25 s on 4 vCPUs (AMD EPYC)."]}}